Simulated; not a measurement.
{"material": "amorphous Ba₀.₇Zr₀.₃O₁.₃ on GaN", "family": "amorphous insulators on GaN and silicon carbide", "design": {"channel": "GaN", "host": "Ba", "guest": "Zr", "share": 0.3, "nitrogen": 0}, "what": "one periodic stack of partly crystallised Ba₀.₇Zr₀.₃O₁.₃ and GaN(0001), with two interfaces", "formula": "Ba30Ga120Zr13H18N120O65", "method": "Quenched from the melt with the learned potential PET-MAD, and partly relaxed in r²SCAN with the channel's inner planes held. The barriers use this stack's line-up, HSE06 edges for the channel, and dielectric-dependent PBE0 edges for the vibrating glass. The channel is two mirrored halves, whose backs are capped with hydrogen and face each other across a gap.", "check_against_measurements": {"summary": "Barriers for holes were compared with 18 photoemission values from three groups, mostly of simple oxides on GaN. A change of insulator within one group's values was 0.63 eV off, against 1.03 eV for predicting no change, but among the metal oxides alone it was hardly better than predicting no change. Barriers for electrons failed the same check (1.6 eV off, no better than no change), and oxynitrides, the interface's own dipole and the other properties are unchecked.", "properties": {"barrier for holes": {"bar": "missed, with an error in a change of 0.63 eV, where 0.5 was allowed and predicting no change gives 1.03", "least_change_taken_as_resolved": "0.65 eV"}}, "failed": {"barrier for electrons": "an error in a change of 1.63 eV, against a bar of 0.50 and 1.60 for predicting no change"}}, "known_limit": "Against 12 measured cases on GaN and SiC, ten of this method's conduction edges were within about 0.8 eV, as often high as low. MgO's was about 3 eV too low, and that of an oxide of Al and Ti 1.5 eV too high. So a change in the barrier for electrons between insulators was no better than predicting none.", "caveats": ["By our own rule, a cell is partly crystallised if its cations' strongest Bragg peak is over half a perfect crystal's. Glassy ones have 0.15 to 0.4 of it, and some lie between.", "The hybrid's gaps of these glasses can miss those of real films by about 2 eV either way. Silica's is 9.9 eV against a measured 8.9 (Afanas'ev and Stesmans, 2000), and MgO's barriers on GaN are 2.3 eV for holes and 0.1 for electrons, against a measured 1.2 and 2.8 (Supardan and colleagues, 2019)."], "quench_ps": 13.8, "partly_crystallised": true, "strongest_bragg_peak_of_the_cations": 0.544, "barriers_ev": {"electrons": 1.003, "holes": 0.727}, "r2scan_gap_at_one_k_point_ev": 2.308, "largest_force_left_ev_angstrom": 0.032, "structure_from_learned_potential": {"lattice_angstrom": [[9.567, 5.524, 0.0], [-9.567, 5.524, 0.0], [0.0, 0.0, 52.02]], "sites_fractional": [["Ga", 0.9802, 0.4748, 0.539], ["Ga", 0.1715, 0.8358, 0.5414], ["Ga", 0.9958, 0.9934, 0.5433], ["Ga", 0.1782, 0.332, 0.5388], ["Ga", 0.3315, 0.6682, 0.5412], ["Ga", 0.3385, 0.1679, 0.5309], ["Ga", 0.507, 0.5075, 0.5423], ["Ga", 0.6668, 0.8466, 0.5431], ["Ga", 0.5014, 0.018, 0.5382], ["Ga", 0.6552, 0.3116, 0.5376], ["Ga", 0.839, 0.6576, 0.541], ["Ga", 0.8413, 0.1834, 0.5367], ["N", 0.1556, 0.6567, 0.5299], ["N", 0.331, 0.9978, 0.5247], ["N", 0.1653, 0.1591, 0.5271], ["N", 0.341, 0.5054, 0.5278], ["N", 0.4957, 0.8405, 0.529], ["N", 0.5027, 0.3403, 0.5266], ["N", 0.6737, 0.6755, 0.53], ["N", 0.8375, 0.0078, 0.529], ["N", 0.6715, 0.1621, 0.5234], ["N", 0.8218, 0.4866, 0.5263], ["N", 0.0016, 0.8312, 0.5287], ["N", 0.0169, 0.3344, 0.5249], ["Ga", 0.1652, 0.6651, 0.4908], ["Ga", 0.3326, 0.9971, 0.4877], ["Ga", 0.1632, 0.165, 0.489], ["Ga", 0.3348, 0.5012, 0.4901], ["Ga", 0.5001, 0.8341, 0.4905], ["Ga", 0.5028, 0.3375, 0.4885], ["Ga", 0.6682, 0.6686, 0.4912], ["Ga", 0.8337, 0.0002, 0.4906], ["Ga", 0.6672, 0.166, 0.4873], ["Ga", 0.8325, 0.4994, 0.4892], ["Ga", 0.0004, 0.8335, 0.4907], ["Ga", 0.0023, 0.3339, 0.4883], ["N", 0.0, 0.5, 0.4771], ["N", 0.1667, 0.8333, 0.4771], ["N", 0.0, 0.0, 0.4771], ["N", 0.1667, 0.3333, 0.4771], ["N", 0.3333, 0.6667, 0.4771], ["N", 0.3333, 0.1667, 0.4771], ["N", 0.5, 0.5, 0.4771], ["N", 0.6667, 0.8333, 0.4771], ["N", 0.5, 0.0, 0.4771], ["N", 0.6667, 0.3333, 0.4771], ["N", 0.8333, 0.6667, 0.4771], ["N", 0.8333, 0.1667, 0.4771], ["Ga", 0.0, 0.5, 0.4395], ["Ga", 0.1667, 0.8333, 0.4395], ["Ga", 0.0, 0.0, 0.4395], ["Ga", 0.1667, 0.3333, 0.4395], ["Ga", 0.3333, 0.6667, 0.4395], ["Ga", 0.3333, 0.1667, 0.4395], ["Ga", 0.5, 0.5, 0.4395], ["Ga", 0.6667, 0.8333, 0.4395], ["Ga", 0.5, 0.0, 0.4395], ["Ga", 0.6667, 0.3333, 0.4395], ["Ga", 0.8333, 0.6667, 0.4395], ["Ga", 0.8333, 0.1667, 0.4395], ["N", 0.1667, 0.6667, 0.4272], ["N", 0.3333, 1.0, 0.4272], ["N", 0.1667, 0.1667, 0.4272], ["N", 0.3333, 0.5, 0.4272], ["N", 0.5, 0.8333, 0.4272], ["N", 0.5, 0.3333, 0.4272], ["N", 0.6667, 0.6667, 0.4272], ["N", 0.8333, 1.0, 0.4272], ["N", 0.6667, 0.1667, 0.4272], ["N", 0.8333, 0.5, 0.4272], ["N", 0.0, 0.8333, 0.4272], ["N", 1.0, 0.3333, 0.4272], ["Ga", 0.1667, 0.6667, 0.3896], ["Ga", 0.3333, 1.0, 0.3896], ["Ga", 0.1667, 0.1667, 0.3896], ["Ga", 0.3333, 0.5, 0.3896], ["Ga", 0.5, 0.8333, 0.3896], ["Ga", 0.5, 0.3333, 0.3896], ["Ga", 0.6667, 0.6667, 0.3896], ["Ga", 0.8333, 1.0, 0.3896], ["Ga", 0.6667, 0.1667, 0.3896], ["Ga", 0.8333, 0.5, 0.3896], ["Ga", 0.0, 0.8333, 0.3896], ["Ga", 1.0, 0.3333, 0.3896], ["N", 0.0, 0.5, 0.3773], ["N", 0.1667, 0.8333, 0.3773], ["N", 0.0, 0.0, 0.3773], ["N", 0.1667, 0.3333, 0.3773], ["N", 0.3333, 0.6667, 0.3773], ["N", 0.3333, 0.1667, 0.3773], ["N", 0.5, 0.5, 0.3773], ["N", 0.6667, 0.8333, 0.3773], ["N", 0.5, 0.0, 0.3773], ["N", 0.6667, 0.3333, 0.3773], ["N", 0.8333, 0.6667, 0.3773], ["N", 0.8333, 0.1667, 0.3773], ["Ga", 0.0, 0.5, 0.3397], ["Ga", 0.1667, 0.8333, 0.3397], ["Ga", 0.0, 0.0, 0.3397], ["Ga", 0.1667, 0.3333, 0.3397], ["Ga", 0.3333, 0.6667, 0.3397], ["Ga", 0.3333, 0.1667, 0.3397], ["Ga", 0.5, 0.5, 0.3397], ["Ga", 0.6667, 0.8333, 0.3397], ["Ga", 0.5, 0.0, 0.3397], ["Ga", 0.6667, 0.3333, 0.3397], ["Ga", 0.8333, 0.6667, 0.3397], ["Ga", 0.8333, 0.1667, 0.3397], ["N", 0.1667, 0.6667, 0.3274], ["N", 0.3333, 1.0, 0.3274], ["N", 0.1667, 0.1667, 0.3274], ["N", 0.3333, 0.5, 0.3274], ["N", 0.5, 0.8333, 0.3274], ["N", 0.5, 0.3333, 0.3274], ["N", 0.6667, 0.6667, 0.3274], ["N", 0.8333, 1.0, 0.3274], ["N", 0.6667, 0.1667, 0.3274], ["N", 0.8333, 0.5, 0.3274], ["N", 0.0, 0.8333, 0.3274], ["N", 1.0, 0.3333, 0.3274], ["H", 0.3333, 1.0, 0.3077], ["H", 0.1667, 0.1667, 0.3077], ["H", 0.3333, 0.5, 0.3077], ["H", 0.5, 0.8333, 0.3077], ["H", 0.6667, 0.6667, 0.3077], ["H", 0.6667, 0.1667, 0.3077], ["H", 0.8333, 0.5, 0.3077], ["H", 0.0, 0.8333, 0.3077], ["H", 1.0, 0.3333, 0.3077], ["Ga", 0.0001, 0.4976, 0.9969], ["Ga", 0.168, 0.841, 0.997], ["Ga", 0.0016, 0.0192, 0.0017], ["Ga", 0.1488, 0.3103, 0.0007], ["Ga", 0.3288, 0.675, 0.9978], ["Ga", 0.3376, 0.171, 0.0005], ["Ga", 0.4945, 0.4987, 0.9987], ["Ga", 0.6623, 0.8301, 0.9991], ["Ga", 0.5038, 0.0015, 0.0001], ["Ga", 0.6658, 0.3406, 0.9986], ["Ga", 0.8336, 0.6681, 0.0013], ["Ga", 0.836, 0.1674, 0.008], ["N", 0.1604, 0.6699, 0.0108], ["N", 0.3366, 0.0026, 0.0117], ["N", 0.1739, 0.166, 0.0154], ["N", 0.3203, 0.4951, 0.0088], ["N", 0.4987, 0.8318, 0.0123], ["N", 0.5018, 0.3382, 0.0127], ["N", 0.6625, 0.6643, 0.0124], ["N", 0.8264, 0.9958, 0.0137], ["N", 0.6691, 0.1722, 0.0121], ["N", 0.8362, 0.5006, 0.0117], ["N", 0.0007, 0.844, 0.0103], ["N", 0.0002, 0.336, 0.0139], ["Ga", 0.1656, 0.6673, 0.0486], ["Ga", 0.3329, 0.9999, 0.0493], ["Ga", 0.1684, 0.1669, 0.0515], ["Ga", 0.3319, 0.4999, 0.0485], ["Ga", 0.4997, 0.8326, 0.0496], ["Ga", 0.5003, 0.3344, 0.0498], ["Ga", 0.6658, 0.6658, 0.0497], ["Ga", 0.832, 0.9969, 0.0513], ["Ga", 0.6646, 0.1676, 0.0504], ["Ga", 0.8341, 0.4993, 0.0493], ["Ga", 0.0014, 0.8349, 0.0491], ["Ga", 0.0024, 0.3366, 0.0511], ["N", 0.0, 0.5, 0.0622], ["N", 0.1667, 0.8333, 0.0622], ["N", 0.0, 0.0, 0.0622], ["N", 0.1667, 0.3333, 0.0622], ["N", 0.3333, 0.6667, 0.0622], ["N", 0.3333, 0.1667, 0.0622], ["N", 0.5, 0.5, 0.0622], ["N", 0.6667, 0.8333, 0.0622], ["N", 0.5, 0.0, 0.0622], ["N", 0.6667, 0.3333, 0.0622], ["N", 0.8333, 0.6667, 0.0622], ["N", 0.8333, 0.1667, 0.0622], ["Ga", 0.0, 0.5, 0.0999], ["Ga", 0.1667, 0.8333, 0.0999], ["Ga", 0.0, 0.0, 0.0999], ["Ga", 0.1667, 0.3333, 0.0999], ["Ga", 0.3333, 0.6667, 0.0999], ["Ga", 0.3333, 0.1667, 0.0999], ["Ga", 0.5, 0.5, 0.0999], ["Ga", 0.6667, 0.8333, 0.0999], ["Ga", 0.5, 0.0, 0.0999], ["Ga", 0.6667, 0.3333, 0.0999], ["Ga", 0.8333, 0.6667, 0.0999], ["Ga", 0.8333, 0.1667, 0.0999], ["N", 0.1667, 0.6667, 0.1122], ["N", 0.3333, 1.0, 0.1122], ["N", 0.1667, 0.1667, 0.1122], ["N", 0.3333, 0.5, 0.1122], ["N", 0.5, 0.8333, 0.1122], ["N", 0.5, 0.3333, 0.1122], ["N", 0.6667, 0.6667, 0.1122], ["N", 0.8333, 1.0, 0.1122], ["N", 0.6667, 0.1667, 0.1122], ["N", 0.8333, 0.5, 0.1122], ["N", 0.0, 0.8333, 0.1122], ["N", 1.0, 0.3333, 0.1122], ["Ga", 0.1667, 0.6667, 0.1498], ["Ga", 0.3333, 1.0, 0.1498], ["Ga", 0.1667, 0.1667, 0.1498], ["Ga", 0.3333, 0.5, 0.1498], ["Ga", 0.5, 0.8333, 0.1498], ["Ga", 0.5, 0.3333, 0.1498], ["Ga", 0.6667, 0.6667, 0.1498], ["Ga", 0.8333, 1.0, 0.1498], ["Ga", 0.6667, 0.1667, 0.1498], ["Ga", 0.8333, 0.5, 0.1498], ["Ga", 0.0, 0.8333, 0.1498], ["Ga", 1.0, 0.3333, 0.1498], ["N", 0.0, 0.5, 0.1621], ["N", 0.1667, 0.8333, 0.1621], ["N", 0.0, 0.0, 0.1621], ["N", 0.1667, 0.3333, 0.1621], ["N", 0.3333, 0.6667, 0.1621], ["N", 0.3333, 0.1667, 0.1621], ["N", 0.5, 0.5, 0.1621], ["N", 0.6667, 0.8333, 0.1621], ["N", 0.5, 0.0, 0.1621], ["N", 0.6667, 0.3333, 0.1621], ["N", 0.8333, 0.6667, 0.1621], ["N", 0.8333, 0.1667, 0.1621], ["Ga", 0.0, 0.5, 0.1997], ["Ga", 0.1667, 0.8333, 0.1997], ["Ga", 0.0, 0.0, 0.1997], ["Ga", 0.1667, 0.3333, 0.1997], ["Ga", 0.3333, 0.6667, 0.1997], ["Ga", 0.3333, 0.1667, 0.1997], ["Ga", 0.5, 0.5, 0.1997], ["Ga", 0.6667, 0.8333, 0.1997], ["Ga", 0.5, 0.0, 0.1997], ["Ga", 0.6667, 0.3333, 0.1997], ["Ga", 0.8333, 0.6667, 0.1997], ["Ga", 0.8333, 0.1667, 0.1997], ["N", 0.1667, 0.6667, 0.212], ["N", 0.3333, 1.0, 0.212], ["N", 0.1667, 0.1667, 0.212], ["N", 0.3333, 0.5, 0.212], ["N", 0.5, 0.8333, 0.212], ["N", 0.5, 0.3333, 0.212], ["N", 0.6667, 0.6667, 0.212], ["N", 0.8333, 1.0, 0.212], ["N", 0.6667, 0.1667, 0.212], ["N", 0.8333, 0.5, 0.212], ["N", 0.0, 0.8333, 0.212], ["N", 1.0, 0.3333, 0.212], ["H", 0.3333, 1.0, 0.2316], ["H", 0.1667, 0.1667, 0.2316], ["H", 0.3333, 0.5, 0.2316], ["H", 0.5, 0.8333, 0.2316], ["H", 0.6667, 0.6667, 0.2316], ["H", 0.6667, 0.1667, 0.2316], ["H", 0.8333, 0.5, 0.2316], ["H", 0.0, 0.8333, 0.2316], ["H", 1.0, 0.3333, 0.2316], ["O", 0.5612, 0.3042, 0.8653], ["Zr", 0.1521, 0.4705, 0.6481], ["Ba", 0.7719, 0.2148, 0.9455], ["Ba", 0.9629, 0.6127, 0.9283], ["Ba", 0.4948, 0.926, 0.6018], ["Ba", 0.9395, 0.0348, 0.8161], ["O", 0.1873, 0.8712, 0.9617], ["Ba", 0.2286, 0.2999, 0.7775], ["O", 0.6866, 0.8258, 0.9646], ["O", 0.1259, 0.4476, 0.6077], ["O", 0.2187, 0.5086, 0.6849], ["Ba", 0.7792, 0.1897, 0.6647], ["Zr", 0.6914, 0.6706, 0.946], ["O", 0.4985, 0.5075, 0.963], ["O", 0.6715, 0.7798, 0.8726], ["O", 0.2036, 0.3143, 0.5737], ["O", 0.8553, 0.625, 0.8784], ["O", 0.4114, 0.9026, 0.8635], ["O", 0.0689, 0.9932, 0.6934], ["O", 0.6438, 0.3276, 0.9635], ["Ba", 0.7667, 0.9334, 0.7186], ["O", 0.9631, 0.4725, 0.6456], ["O", 0.0465, 0.4068, 0.7666], ["O", 0.9321, 0.6222, 0.6973], ["O", 0.3956, 0.0063, 0.7947], ["O", 0.5025, 0.5011, 0.5781], ["O", 0.3382, 0.6609, 0.5769], ["O", 0.4503, 0.1126, 0.9241], ["O", 0.0588, 0.7327, 0.8081], ["O", 0.9973, 0.9935, 0.5786], ["Ba", 0.7064, 0.4115, 0.721], ["O", 0.8621, 0.6182, 0.5746], ["O", 0.7019, 0.5397, 0.6364], ["Ba", 0.2605, 0.4836, 0.9414], ["O", 0.3288, 0.7126, 0.9631], ["O", 0.2392, 0.8799, 0.5744], ["Ba", 0.9583, 0.976, 0.6531], ["O", 0.5071, 0.469, 0.7037], ["O", 0.2048, 0.8173, 0.9087], ["O", 0.0005, 0.8808, 0.8528], ["Zr", 0.764, 0.3975, 0.87], ["O", 0.2826, 0.7038, 0.6419], ["O", 0.7081, 0.1487, 0.6191], ["Ba", 0.1669, 0.2627, 0.7035], ["Zr", 0.9888, 0.6937, 0.8463], ["Ba", 0.0912, 0.6613, 0.6016], ["O", 0.8351, 0.3536, 0.9025], ["O", 0.2941, 0.4465, 0.7387], ["Zr", 0.3192, 0.4914, 0.5948], ["O", 0.7338, 0.6812, 0.7413], ["Zr", 0.8618, 0.5637, 0.6604], ["O", 0.504, 0.4612, 0.7698], ["O", 0.529, 0.0094, 0.9654], ["O", 0.3272, 0.2041, 0.9662], ["O", 0.9901, 0.7574, 0.6417], ["Ba", 0.1818, 0.5853, 0.7304], ["O", 0.7104, 0.1549, 0.7293], ["O", 0.8286, 0.6517, 0.9661], ["Ba", 0.6509, 0.0011, 0.8833], ["O", 0.6137, 0.4997, 0.9202], ["Zr", 0.8597, 0.8404, 0.8835], ["Ba", 0.1073, 0.0411, 0.9391], ["O", 0.8667, 0.3236, 0.5642], ["Ba", 0.4937, 0.5079, 0.8802], ["Ba", 0.048, 0.3113, 0.8734], ["Zr", 0.4776, 0.3022, 0.939], ["Ba", 0.2235, 0.8816, 0.6643], ["Ba", 0.0169, 0.452, 0.8117], ["O", 0.2139, 0.8288, 0.7526], ["O", 0.9716, 0.1564, 0.7387], ["Ba", 0.701, 0.3506, 0.6], ["O", 0.9992, 0.452, 0.963], ["O", 0.5307, 0.1636, 0.5644], ["Ba", 0.5005, 0.954, 0.7541], ["O", 0.857, 0.7975, 0.9212], ["O", 0.4931, 0.7428, 0.7298], ["Zr", 0.1963, 0.8989, 0.787], ["O", 0.766, 0.0916, 0.7861], ["O", 0.0457, 0.2544, 0.6538], ["O", 0.0975, 0.2773, 0.8255], ["O", 0.7034, 0.3677, 0.6749], ["Ba", 0.4827, 0.6848, 0.6706], ["O", 0.6656, 0.8804, 0.5775], ["Ba", 0.7464, 0.5635, 0.7854], ["Ba", 0.9412, 0.1901, 0.5981], ["Zr", 0.8595, 0.2312, 0.7578], ["Ba", 0.2578, 0.1022, 0.5926], ["Ba", 0.4766, 0.3455, 0.6568], ["O", 0.2773, 0.5467, 0.8921], ["Ba", 0.6284, 0.194, 0.8126], ["O", 0.0295, 0.1621, 0.9748], ["O", 0.1149, 0.6301, 0.8596], ["O", 0.8092, 0.2648, 0.8506], ["Zr", 0.2929, 0.7384, 0.8851], ["Zr", 0.5063, 0.5638, 0.7368], ["O", 0.3299, 0.0911, 0.6368], ["Ba", 0.3338, 0.0845, 0.8804], ["O", 0.4519, 0.8302, 0.9136], ["O", 0.1121, 0.0165, 0.7831], ["O", 0.8256, 0.5119, 0.8328], ["O", 0.3208, 0.2788, 0.9138], ["Ba", 0.7533, 0.7262, 0.6], ["O", 0.3564, 0.4845, 0.6329], ["O", 0.7246, 0.9161, 0.6718], ["Ba", 0.001, 0.824, 0.728], ["O", 0.7686, 0.3545, 0.7736], ["O", 0.922, 0.0435, 0.8881], ["Zr", 0.3688, 0.8939, 0.9419]]}, "structure_after_r2scan": {"lattice_angstrom": [[9.567, 5.524, 0.0], [-9.567, 5.524, 0.0], [0.0, 0.0, 52.02]], "sites_fractional": [["Ga", 0.9805, 0.4744, 0.5391], ["Ga", 0.1711, 0.8344, 0.5414], ["Ga", 0.9962, 0.9926, 0.5431], ["Ga", 0.1775, 0.3311, 0.5387], ["Ga", 0.3317, 0.6674, 0.5412], ["Ga", 0.338, 0.1674, 0.5312], ["Ga", 0.506, 0.5064, 0.5421], ["Ga", 0.6666, 0.8451, 0.5433], ["Ga", 0.502, 0.0174, 0.5385], ["Ga", 0.6572, 0.3117, 0.5385], ["Ga", 0.8384, 0.6567, 0.5411], ["Ga", 0.8402, 0.1821, 0.5369], ["N", 0.156, 0.656, 0.5297], ["N", 0.3315, 0.9977, 0.5249], ["N", 0.1651, 0.1588, 0.5269], ["N", 0.3403, 0.5045, 0.5276], ["N", 0.4961, 0.84, 0.529], ["N", 0.5035, 0.3392, 0.5269], ["N", 0.6735, 0.6746, 0.5299], ["N", 0.8371, 0.0071, 0.5289], ["N", 0.6711, 0.1622, 0.5235], ["N", 0.8227, 0.4863, 0.5264], ["N", 0.0013, 0.8299, 0.5285], ["N", 0.0157, 0.3334, 0.5249], ["Ga", 0.165, 0.6648, 0.4909], ["Ga", 0.3328, 0.9972, 0.488], ["Ga", 0.1633, 0.165, 0.4891], ["Ga", 0.3348, 0.5012, 0.4901], ["Ga", 0.5001, 0.8343, 0.4907], ["Ga", 0.5032, 0.3376, 0.4889], ["Ga", 0.6683, 0.6687, 0.4913], ["Ga", 0.8337, 0.0004, 0.4907], ["Ga", 0.6671, 0.1661, 0.4875], ["Ga", 0.8323, 0.4992, 0.4894], ["Ga", 0.0003, 0.8332, 0.4908], ["Ga", 0.0023, 0.3339, 0.4884], ["N", 0.0, 0.5, 0.4771], ["N", 0.1667, 0.8333, 0.4771], ["N", 0.0, 0.0, 0.4771], ["N", 0.1667, 0.3333, 0.4771], ["N", 0.3333, 0.6667, 0.4771], ["N", 0.3333, 0.1667, 0.4771], ["N", 0.5, 0.5, 0.4771], ["N", 0.6667, 0.8333, 0.4771], ["N", 0.5, 0.0, 0.4771], ["N", 0.6667, 0.3333, 0.4771], ["N", 0.8333, 0.6667, 0.4771], ["N", 0.8333, 0.1667, 0.4771], ["Ga", 0.0, 0.5, 0.4395], ["Ga", 0.1667, 0.8333, 0.4395], ["Ga", 0.0, 0.0, 0.4395], ["Ga", 0.1667, 0.3333, 0.4395], ["Ga", 0.3333, 0.6667, 0.4395], ["Ga", 0.3333, 0.1667, 0.4395], ["Ga", 0.5, 0.5, 0.4395], ["Ga", 0.6667, 0.8333, 0.4395], ["Ga", 0.5, 0.0, 0.4395], ["Ga", 0.6667, 0.3333, 0.4395], ["Ga", 0.8333, 0.6667, 0.4395], ["Ga", 0.8333, 0.1667, 0.4395], ["N", 0.1667, 0.6667, 0.4272], ["N", 0.3333, 1.0, 0.4272], ["N", 0.1667, 0.1667, 0.4272], ["N", 0.3333, 0.5, 0.4272], ["N", 0.5, 0.8333, 0.4272], ["N", 0.5, 0.3333, 0.4272], ["N", 0.6667, 0.6667, 0.4272], ["N", 0.8333, 1.0, 0.4272], ["N", 0.6667, 0.1667, 0.4272], ["N", 0.8333, 0.5, 0.4272], ["N", 0.0, 0.8333, 0.4272], ["N", 1.0, 0.3333, 0.4272], ["Ga", 0.1667, 0.6667, 0.3896], ["Ga", 0.3333, 1.0, 0.3896], ["Ga", 0.1667, 0.1667, 0.3896], ["Ga", 0.3333, 0.5, 0.3896], ["Ga", 0.5, 0.8333, 0.3896], ["Ga", 0.5, 0.3333, 0.3896], ["Ga", 0.6667, 0.6667, 0.3896], ["Ga", 0.8333, 1.0, 0.3896], ["Ga", 0.6667, 0.1667, 0.3896], ["Ga", 0.8333, 0.5, 0.3896], ["Ga", 0.0, 0.8333, 0.3896], ["Ga", 1.0, 0.3333, 0.3896], ["N", 0.0, 0.5, 0.3773], ["N", 0.1667, 0.8333, 0.3773], ["N", 0.0, 0.0, 0.3773], ["N", 0.1667, 0.3333, 0.3773], ["N", 0.3333, 0.6667, 0.3773], ["N", 0.3333, 0.1667, 0.3773], ["N", 0.5, 0.5, 0.3773], ["N", 0.6667, 0.8333, 0.3773], ["N", 0.5, 0.0, 0.3773], ["N", 0.6667, 0.3333, 0.3773], ["N", 0.8333, 0.6667, 0.3773], ["N", 0.8333, 0.1667, 0.3773], ["Ga", 0.0, 0.5, 0.3397], ["Ga", 0.1667, 0.8333, 0.3397], ["Ga", 0.0, 0.0, 0.3397], ["Ga", 0.1667, 0.3333, 0.3397], ["Ga", 0.3333, 0.6667, 0.3397], ["Ga", 0.3333, 0.1667, 0.3397], ["Ga", 0.5, 0.5, 0.3397], ["Ga", 0.6667, 0.8333, 0.3397], ["Ga", 0.5, 0.0, 0.3397], ["Ga", 0.6667, 0.3333, 0.3397], ["Ga", 0.8333, 0.6667, 0.3397], ["Ga", 0.8333, 0.1667, 0.3397], ["N", 0.1667, 0.6667, 0.3274], ["N", 0.3333, 1.0, 0.3274], ["N", 0.1667, 0.1667, 0.3274], ["N", 0.3333, 0.5, 0.3274], ["N", 0.5, 0.8333, 0.3274], ["N", 0.5, 0.3333, 0.3274], ["N", 0.6667, 0.6667, 0.3274], ["N", 0.8333, 1.0, 0.3274], ["N", 0.6667, 0.1667, 0.3274], ["N", 0.8333, 0.5, 0.3274], ["N", 0.0, 0.8333, 0.3274], ["N", 1.0, 0.3333, 0.3274], ["H", 0.3333, 1.0, 0.3077], ["H", 0.1667, 0.1667, 0.3077], ["H", 0.3333, 0.5, 0.3077], ["H", 0.5, 0.8333, 0.3077], ["H", 0.6667, 0.6667, 0.3077], ["H", 0.6667, 0.1667, 0.3077], ["H", 0.8333, 0.5, 0.3077], ["H", 0.0, 0.8333, 0.3077], ["H", 1.0, 0.3333, 0.3077], ["Ga", 0.9994, 0.4967, 0.9969], ["Ga", 0.1683, 0.8407, 0.997], ["Ga", 0.0009, 0.0181, 0.0016], ["Ga", 0.1488, 0.3102, 0.0006], ["Ga", 0.3286, 0.6748, 0.9976], ["Ga", 0.3365, 0.1707, 0.0004], ["Ga", 0.4945, 0.4983, 0.9988], ["Ga", 0.6622, 0.8292, 0.9991], ["Ga", 0.5034, 0.0009, 0.9999], ["Ga", 0.6648, 0.3397, 0.9986], ["Ga", 0.8334, 0.667, 0.0011], ["Ga", 0.8368, 0.1669, 0.007], ["N", 0.1604, 0.6695, 0.0108], ["N", 0.3367, 0.0027, 0.0117], ["N", 0.1729, 0.1655, 0.0153], ["N", 0.3206, 0.4954, 0.0089], ["N", 0.4986, 0.8314, 0.0122], ["N", 0.501, 0.3375, 0.0127], ["N", 0.6629, 0.6638, 0.0125], ["N", 0.8261, 0.9951, 0.0136], ["N", 0.6695, 0.1718, 0.0119], ["N", 0.8356, 0.4998, 0.0118], ["N", 0.0005, 0.8432, 0.0103], ["N", 0.0004, 0.3354, 0.0138], ["Ga", 0.1655, 0.6672, 0.0486], ["Ga", 0.333, 0.0, 0.0492], ["Ga", 0.1683, 0.167, 0.0514], ["Ga", 0.3316, 0.4999, 0.0484], ["Ga", 0.4996, 0.8325, 0.0495], ["Ga", 0.5002, 0.3343, 0.0497], ["Ga", 0.6658, 0.6658, 0.0496], ["Ga", 0.8318, 0.9971, 0.0511], ["Ga", 0.665, 0.1676, 0.0501], ["Ga", 0.834, 0.4993, 0.0492], ["Ga", 0.0012, 0.8348, 0.049], ["Ga", 0.0021, 0.3363, 0.0509], ["N", 0.0, 0.5, 0.0622], ["N", 0.1667, 0.8333, 0.0622], ["N", 0.0, 0.0, 0.0622], ["N", 0.1667, 0.3333, 0.0622], ["N", 0.3333, 0.6667, 0.0622], ["N", 0.3333, 0.1667, 0.0622], ["N", 0.5, 0.5, 0.0622], ["N", 0.6667, 0.8333, 0.0622], ["N", 0.5, 0.0, 0.0622], ["N", 0.6667, 0.3333, 0.0622], ["N", 0.8333, 0.6667, 0.0622], ["N", 0.8333, 0.1667, 0.0622], ["Ga", 0.0, 0.5, 0.0999], ["Ga", 0.1667, 0.8333, 0.0999], ["Ga", 0.0, 0.0, 0.0999], ["Ga", 0.1667, 0.3333, 0.0999], ["Ga", 0.3333, 0.6667, 0.0999], ["Ga", 0.3333, 0.1667, 0.0999], ["Ga", 0.5, 0.5, 0.0999], ["Ga", 0.6667, 0.8333, 0.0999], ["Ga", 0.5, 0.0, 0.0999], ["Ga", 0.6667, 0.3333, 0.0999], ["Ga", 0.8333, 0.6667, 0.0999], ["Ga", 0.8333, 0.1667, 0.0999], ["N", 0.1667, 0.6667, 0.1122], ["N", 0.3333, 1.0, 0.1122], ["N", 0.1667, 0.1667, 0.1122], ["N", 0.3333, 0.5, 0.1122], ["N", 0.5, 0.8333, 0.1122], ["N", 0.5, 0.3333, 0.1122], ["N", 0.6667, 0.6667, 0.1122], ["N", 0.8333, 1.0, 0.1122], ["N", 0.6667, 0.1667, 0.1122], ["N", 0.8333, 0.5, 0.1122], ["N", 0.0, 0.8333, 0.1122], ["N", 1.0, 0.3333, 0.1122], ["Ga", 0.1667, 0.6667, 0.1498], ["Ga", 0.3333, 1.0, 0.1498], ["Ga", 0.1667, 0.1667, 0.1498], ["Ga", 0.3333, 0.5, 0.1498], ["Ga", 0.5, 0.8333, 0.1498], ["Ga", 0.5, 0.3333, 0.1498], ["Ga", 0.6667, 0.6667, 0.1498], ["Ga", 0.8333, 1.0, 0.1498], ["Ga", 0.6667, 0.1667, 0.1498], ["Ga", 0.8333, 0.5, 0.1498], ["Ga", 0.0, 0.8333, 0.1498], ["Ga", 1.0, 0.3333, 0.1498], ["N", 0.0, 0.5, 0.1621], ["N", 0.1667, 0.8333, 0.1621], ["N", 0.0, 0.0, 0.1621], ["N", 0.1667, 0.3333, 0.1621], ["N", 0.3333, 0.6667, 0.1621], ["N", 0.3333, 0.1667, 0.1621], ["N", 0.5, 0.5, 0.1621], ["N", 0.6667, 0.8333, 0.1621], ["N", 0.5, 0.0, 0.1621], ["N", 0.6667, 0.3333, 0.1621], ["N", 0.8333, 0.6667, 0.1621], ["N", 0.8333, 0.1667, 0.1621], ["Ga", 0.0, 0.5, 0.1997], ["Ga", 0.1667, 0.8333, 0.1997], ["Ga", 0.0, 0.0, 0.1997], ["Ga", 0.1667, 0.3333, 0.1997], ["Ga", 0.3333, 0.6667, 0.1997], ["Ga", 0.3333, 0.1667, 0.1997], ["Ga", 0.5, 0.5, 0.1997], ["Ga", 0.6667, 0.8333, 0.1997], ["Ga", 0.5, 0.0, 0.1997], ["Ga", 0.6667, 0.3333, 0.1997], ["Ga", 0.8333, 0.6667, 0.1997], ["Ga", 0.8333, 0.1667, 0.1997], ["N", 0.1667, 0.6667, 0.212], ["N", 0.3333, 1.0, 0.212], ["N", 0.1667, 0.1667, 0.212], ["N", 0.3333, 0.5, 0.212], ["N", 0.5, 0.8333, 0.212], ["N", 0.5, 0.3333, 0.212], ["N", 0.6667, 0.6667, 0.212], ["N", 0.8333, 1.0, 0.212], ["N", 0.6667, 0.1667, 0.212], ["N", 0.8333, 0.5, 0.212], ["N", 0.0, 0.8333, 0.212], ["N", 1.0, 0.3333, 0.212], ["H", 0.3333, 1.0, 0.2316], ["H", 0.1667, 0.1667, 0.2316], ["H", 0.3333, 0.5, 0.2316], ["H", 0.5, 0.8333, 0.2316], ["H", 0.6667, 0.6667, 0.2316], ["H", 0.6667, 0.1667, 0.2316], ["H", 0.8333, 0.5, 0.2316], ["H", 0.0, 0.8333, 0.2316], ["H", 1.0, 0.3333, 0.2316], ["O", 0.56, 0.2998, 0.8647], ["Zr", 0.1485, 0.4629, 0.6476], ["Ba", 0.7655, 0.2138, 0.9448], ["Ba", 0.9616, 0.6107, 0.928], ["Ba", 0.4884, 0.9195, 0.6025], ["Ba", 0.9362, 0.039, 0.8186], ["O", 0.187, 0.8713, 0.9619], ["Ba", 0.2355, 0.2995, 0.7799], ["O", 0.6849, 0.8228, 0.9645], ["O", 0.122, 0.4447, 0.6071], ["O", 0.2134, 0.5004, 0.6846], ["Ba", 0.782, 0.1826, 0.6656], ["Zr", 0.69, 0.6681, 0.9459], ["O", 0.498, 0.5057, 0.9633], ["O", 0.6701, 0.7757, 0.8706], ["O", 0.2021, 0.3118, 0.5734], ["O", 0.8469, 0.6198, 0.8779], ["O", 0.4043, 0.8945, 0.8627], ["O", 0.0933, 0.9915, 0.6918], ["O", 0.6399, 0.3259, 0.9636], ["Ba", 0.7495, 0.9255, 0.72], ["O", 0.9588, 0.4641, 0.6456], ["O", 0.0495, 0.3872, 0.7687], ["O", 0.9222, 0.6108, 0.6979], ["O", 0.3878, 0.0174, 0.7955], ["O", 0.4998, 0.502, 0.5777], ["O", 0.3352, 0.6585, 0.5767], ["O", 0.4487, 0.1116, 0.9244], ["O", 0.0598, 0.7309, 0.8091], ["O", 0.9995, 0.9923, 0.5782], ["Ba", 0.6957, 0.3993, 0.7214], ["O", 0.8565, 0.6146, 0.5747], ["O", 0.6992, 0.5355, 0.6374], ["Ba", 0.2621, 0.4816, 0.9413], ["O", 0.3268, 0.7103, 0.9628], ["O", 0.2363, 0.8763, 0.5744], ["Ba", 0.9565, 0.9651, 0.6539], ["O", 0.5054, 0.466, 0.7037], ["O", 0.2042, 0.8167, 0.909], ["O", 0.0019, 0.8773, 0.8536], ["Zr", 0.763, 0.3948, 0.8694], ["O", 0.2837, 0.6961, 0.6412], ["O", 0.7088, 0.1372, 0.6199], ["Ba", 0.1647, 0.2563, 0.7029], ["Zr", 0.9864, 0.689, 0.8467], ["Ba", 0.0872, 0.6596, 0.6022], ["O", 0.8361, 0.3531, 0.9019], ["O", 0.2925, 0.4329, 0.7393], ["Zr", 0.3152, 0.488, 0.5946], ["O", 0.7298, 0.6841, 0.7412], ["Zr", 0.8584, 0.5551, 0.661], ["O", 0.5098, 0.4621, 0.7705], ["O", 0.5284, 0.0077, 0.9653], ["O", 0.3226, 0.2029, 0.9663], ["O", 0.9914, 0.7496, 0.6429], ["Ba", 0.1793, 0.5716, 0.7311], ["O", 0.6805, 0.1414, 0.7327], ["O", 0.8272, 0.6488, 0.966], ["Ba", 0.6491, 0.9975, 0.8814], ["O", 0.6077, 0.4963, 0.9202], ["Zr", 0.8562, 0.8354, 0.8831], ["Ba", 0.1037, 0.038, 0.9388], ["O", 0.8631, 0.3202, 0.5643], ["Ba", 0.4913, 0.5031, 0.8796], ["Ba", 0.0474, 0.3126, 0.8749], ["Zr", 0.4734, 0.3, 0.9391], ["Ba", 0.2313, 0.8792, 0.664], ["Ba", 0.0175, 0.4488, 0.812], ["O", 0.2063, 0.8246, 0.7543], ["O", 0.9494, 0.165, 0.7318], ["Ba", 0.7035, 0.3401, 0.6019], ["O", 0.995, 0.4493, 0.963], ["O", 0.5321, 0.161, 0.5651], ["Ba", 0.4933, 0.9422, 0.7579], ["O", 0.8537, 0.7936, 0.9209], ["O", 0.4786, 0.7294, 0.7305], ["Zr", 0.1889, 0.9003, 0.7878], ["O", 0.7658, 0.0939, 0.7861], ["O", 0.045, 0.2468, 0.6522], ["O", 0.1034, 0.2795, 0.8276], ["O", 0.6999, 0.3568, 0.6746], ["Ba", 0.4786, 0.6726, 0.6708], ["O", 0.6647, 0.8771, 0.5775], ["Ba", 0.7557, 0.5781, 0.785], ["Ba", 0.9401, 0.1817, 0.5983], ["Zr", 0.8528, 0.2307, 0.7576], ["Ba", 0.2618, 0.1016, 0.592], ["Ba", 0.4739, 0.3365, 0.6569], ["O", 0.278, 0.5456, 0.8929], ["Ba", 0.6281, 0.2102, 0.8119], ["O", 0.0269, 0.1602, 0.9748], ["O", 0.1072, 0.6222, 0.8614], ["O", 0.8053, 0.2598, 0.8499], ["Zr", 0.2909, 0.7357, 0.8855], ["Zr", 0.5034, 0.5576, 0.7371], ["O", 0.3446, 0.0851, 0.6348], ["Ba", 0.3318, 0.0797, 0.8805], ["O", 0.4522, 0.8326, 0.9132], ["O", 0.0963, 0.0109, 0.7836], ["O", 0.8231, 0.5074, 0.8323], ["O", 0.3167, 0.2755, 0.9138], ["Ba", 0.7431, 0.7159, 0.6005], ["O", 0.3511, 0.4736, 0.6325], ["O", 0.7224, 0.9068, 0.6728], ["Ba", 0.9995, 0.8186, 0.7267], ["O", 0.7836, 0.3689, 0.772], ["O", 0.9165, 0.0383, 0.8871], ["Zr", 0.3677, 0.893, 0.9418]]}, "definitions": "The barrier for holes is the channel's valence edge less the insulator's, and that for electrons is the insulator's conduction edge less the channel's. By our own rule, the glass's valence edge passes over one filled level for every 20 anions, which in oxides usually puts it 0.2 to 0.7 eV under the highest, and with nitrogen can put it further. Its conduction edge passes over up to as many empty levels that are spread over fewer than ten atoms.", "run_times": ["r²SCAN and HSE06 on the channel's crystal (4 atoms): 11 s on 16 vCPUs (Intel Xeon).", "melt, quench and vibrations of the glass with PET-MAD, 6 runs (92 atoms): 1,248 to 2,220 s each on 4 vCPUs (AMD EPYC, Intel Xeon).", "r²SCAN relaxation of the glass in the DFT code, 6 runs (92 atoms): 288 to 543 s each on 16 vCPUs (AMD EPYC, Intel Xeon).", "levels of the glass in the DFT code, once with HSE06 and twice with dielectric-dependent PBE0, 6 runs (92 atoms): 293 to 688 s each on 16 vCPUs (AMD EPYC, Intel Xeon).", "melt and quench of the insulator on the channel with PET-MAD, 10 runs (276 atoms): 887 to 1,829 s each on 16 vCPUs (AMD EPYC, Intel Xeon).", "r²SCAN relaxation of the stack in the DFT code, 10 runs (366 atoms): 358 to 1,946 s each on 16 vCPUs (AMD EPYC, Intel Xeon)."]}